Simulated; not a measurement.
{"formula": "YVO4", "space_group": "I4_1/amd", "property": "point defect", "of": {"defect": "interstitial V"}, "method": {"name": "HSE06 supercell at one k-point, with the atoms relaxed from where r²SCAN left them after a search in PBEsol, and corrected for its size, with r²SCAN's changes of energy in a larger supercell of 96 atoms", "program": "VASP 6.6.1, with our DFT code for the band gap and the permittivities, and pydefect 0.10.1 for the correction", "known_error": "This sort of defect wasn't checked systematically, but donors' levels deeper than 0.1 eV were 0.3 eV from measured ones on average, and anion vacancies' 0.5 eV; those tests had no larger supercell and no relaxation in the hybrid."}, "notes": ["Charges from +5 to +1 were calculated, in a supercell of 48 atoms whose images lie 9.5 Å apart. There, at one mean-value k-point, away from Γ, VASP relaxed 34 defect structures with PBEsol, and then, with r²SCAN, the best at each charge that the defect held. A relaxation stops, often at its first step in the second functional, once it is predicted to gain under 4 meV more in the first or 8 meV in the second, and that gain is counted. One that runs out of steps may have up to 50 meV left. The size correction (after Kumagai and Oba) uses a static permittivity of 9.3 to 14.9 by axis.", "Where V has a partly filled d or f shell, its levels are less sure, since its starting structures and spins come from semilocal functionals, and a hybrid too can misplace such a shell.", "Only its likeliest places were calculated, so a lower one may have been missed. Only the nearest neighbours are listed, so longer bonds may be left out.", "In such a compound of V, HSE06's gap may be too wide as well as too narrow, and the levels' depths err with it.", "The remaining notes are on the crystal's structure and ground state.", "In our tests on thirteen oxides of pentavalent V, the gap in r²SCAN was from 13% narrower than the measured one to 30% wider, and more often wider."], "caution": "Some of these results are doubtful; see the notes after them.", "values": {"host_band_gap_eV": 4.57, "stable_charges": [4, 3, 2, 1, 0], "further_charges_may_be_stable": true, "transition_levels": [{"charges": "+4/+3", "above_valence_band_eV": 0.81, "below_conduction_band_eV": 3.76}, {"charges": "+3/+2", "above_valence_band_eV": 2.19, "below_conduction_band_eV": 2.38}, {"charges": "+2/+1", "above_valence_band_eV": 2.98, "below_conduction_band_eV": 1.59}, {"charges": "+1/0", "above_valence_band_eV": null, "below_conduction_band_eV": null}], "capture_of_a_carrier": {"charge_before": 3, "captures": "electron", "zero_phonon_line_eV": 2.38, "relaxation_energy_eV": 0.71, "mean_phonon_energy_meV": 74, "huang_rhys_factor": 9.6, "classical_barrier_to_nonradiative_capture_eV": 0.99, "emission_peak_if_radiative_eV": 1.67, "emission_width_at_300_K_eV": 0.57}}, "structure": {"origin_choice": 2, "cell": {"a": 7.129, "c": 6.284}, "sites": [["Y", "4a", 0, 0.75, 0.125], ["V", "4b", 0, 0.25, 0.375], ["O", "16h", 0, 0.066, 0.2014]], "relaxed_in": "r²SCAN", "starting_structure": "a measured one from the Crystallography Open Database"}, "ground_state": {"method": "r²SCAN", "program": "our DFT code", "energy_above_hull_meV_per_atom": 0, "magnetic_order": "none"}, "notes_on_the_results": {"notes": ["VASP then relaxed the perfect cell and five of the defect's structures in HSE06, on the same lattice. The perfect cell's atoms moved by up to 0.01 Å, which gained 0.09 eV, and the defect's structures were given the same moves beforehand. The valence-band top is the perfect cell's highest level, moved by r²SCAN's step from its k-point to the true top. The gap of 4.57 eV is HSE06's by our DFT code on r²SCAN's structure, plus the 0.08 eV by which relaxing widened it at the cell's k-point.", "With r²SCAN, VASP also relaxed the states that are stable or nearly so in a larger supercell, of 96 atoms whose images lie 11.9 Å apart, and corrected them likewise. That changed their energies by +0.28 eV at +5, +0.07 eV at +4, −0.04 eV at +3, −0.06 eV at +2 and 0.00 eV at +1. HSE06 wasn't run in that cell, and its energies at those charges are given the same changes. A still larger cell might move a level by up to as much again, either way.", "As the Fermi level rises through the gap, the defect's charge goes from +4 to +3, then +2, then +1, then 0. (+4/+3) lies 0.81 eV above the valence-band top and 3.76 eV below the conduction-band bottom. (+3/+2) lies 2.19 eV above the valence-band top and 2.38 eV below the conduction-band bottom. (+2/+1) lies 2.98 eV above the valence-band top and 1.59 eV below the conduction-band bottom. (+1/0) isn't settled: at a charge of 0, a further electron may well be held like the one before it, but this method can't show by how much. It isn't known whether the defect can turn negative.", "Counting from the valence-band top, the study from r²SCAN's energies, in HSE06's gap of 4.49 eV on r²SCAN's structure, has (+5/+4) at 0.18 eV; (+4/+3) at 0.96 eV; (+3/+2) at 2.10 eV; (+2/+1) at 3.36 eV; (+1/0) not settled.", "At a charge of +3, with two unpaired electrons and 90% of the atoms' spin on one V, it has 6 O at 1.99 to 2.02 Å. At a charge of +2, with three unpaired electrons and 82% of the atoms' spin on one V, it has 6 O at 2.02 to 2.11 Å. At a charge of +4, with one unpaired electron and 89% of the atoms' spin on one V, it has 6 O at 1.81 to 2.05 Å. At a charge of +1, with two unpaired electrons and 94% of the atoms' spin on three V, it has 6 O at 1.95 to 2.14 Å.", "The defect's own relaxation in HSE06 gained 0.05 eV at +5, 0.02 eV at +4, 0.04 eV at +3, 0.04 eV at +2 and 0.19 eV at +1.", "At a charge of +3 the defect can capture an electron from the conduction-band bottom, which frees 2.38 eV. The atoms then move, by 1.3 amu^½ Å in mass-weighted distance, and give 0.71 eV to phonons, so the emission peaks at 1.67 eV. Of that relaxation, 0.32 eV is the correction for the cell's size, mostly for the ions' polarisation beyond it. The motion and its forces are only those within the cell. By the forces that set off that motion, the phonons' mean energy is 74 meV, and so the Huang–Rhys factor is 9.6. That makes the band 0.54 eV wide at half its height in the cold, and 0.57 eV at 300 K. The two states' parabolas cross 0.99 eV up, which is the classical barrier to capture without light. Any error in HSE06's gap passes into these energies. Stiff modes rule the phonons' mean energy, so the Huang–Rhys factor is a lower bound. This isn't the light of a transition within V's own d or f shells, which wasn't calculated. In our one test, HSE06 put the emission of C in GaN 0.6 eV too low.", "The remaining notes are on the crystal's structure and ground state.", "Only estimates put some other structures of this formula higher, so one may still be lower. They rest on stored DFT results in our DFT code's r²SCAN and our DFT code's r²SCAN+rVV10, shifted by a fit to the scale of our DFT code's r²SCAN. Only the shift depends on structures that a learned potential relaxed."]}, "run_times": {"this_property": ["Our DFT code, r²SCAN single point (12 atoms, 4×4×4 k-mesh): 3 s on 4 vCPUs (Intel Xeon 6975P-C).", "Our DFT code, HSE06 single point with band energies (12 atoms, 32 k-points, bands at 1 k-point): 10 s on 16 vCPUs (AMD EPYC 9R45).", "Our DFT code, r²SCAN single point with band energies (12 atoms, 5×5×5 k-mesh, bands at 4 k-points): 7 s on 4 vCPUs (Intel Xeon 6975P-C).", "Our DFT code, r²SCAN DFPT Γ-point phonons, permittivity and Born charges with their ground state (12 atoms, 4×4×4 k-mesh, further k-points of its own for the field's response): 44 s on 4 vCPUs (Intel Xeon).", "pydefect, finite-size charge corrections, 52 runs: 2 to 3 s each on 4 vCPUs, summing to 1.9 min.", "Its runs, timed or not, include those on the perfect crystal, and the semilocal search for the defect's structures."]}}